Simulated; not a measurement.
{"formula": "SrLaAsSe", "space_group": "R3m", "property": "point defect", "of": {"defect": "Sr vacancy"}, "method": {"name": "HSE06 supercell at one k-point, with the atoms held where r²SCAN+rVV10 left them after a search in PBEsol, and corrected for its size", "program": "VASP 6.6.1, with our DFT code for the band gap and the permittivities, and pydefect 0.10.1 for the correction"}, "notes": ["Charges from +4 to −2 were calculated, in a supercell of 48 atoms whose images lie 11.7 Å apart. There, at one mean-value k-point, away from Γ, VASP relaxed 28 defect structures with PBEsol, and then, with r²SCAN+rVV10, the best at each charge that the defect held. A relaxation stops, often at its first step in the second functional, once it is predicted to gain under 4 meV more in the first or 8 meV in the second, and that gain is counted. One that runs out of steps may have up to 50 meV left. The size correction (after Kumagai and Oba) uses a static permittivity of 14.8 to 19.6 by axis.", "Only the nearest neighbours are listed, so longer bonds may be left out.", "The remaining notes are on the crystal's structure and ground state.", "The gap in r²SCAN+rVV10 is typically 20 to 30% too narrow, by our tests."], "caution": "Some of these results are doubtful; see the notes after them.", "values": {"host_band_gap_eV": 1.36, "stable_charges": [2, -2], "further_charges_may_be_stable": true, "transition_levels": [{"charges": "+2/-2", "above_valence_band_eV": 0.67, "below_conduction_band_eV": 0.69}]}, "structure": {"cell": {"a": 4.402, "c": 21.583}, "sites": [["Sr", "3a", 0, 0, 0], ["La", "3a", 0, 0, 0.4933], ["As", "3a", 0, 0, 0.753], ["Se", "3a", 0, 0, 0.2456]], "relaxed_in": "r²SCAN+rVV10", "starting_structure": "a calculated one from the Alexandria database"}, "ground_state": {"method": "r²SCAN+rVV10", "program": "our DFT code", "energy_above_hull_meV_per_atom": 65, "magnetic_order": "none"}, "notes_on_the_results": {"notes": ["VASP then ran HSE06 on seven of the defect's structures and on the perfect cell, with the atoms held. Those are the states that were stable in r²SCAN or might become so, and the hybrid hasn't tested any other charge. The valence-band top is the perfect cell's highest level, moved by r²SCAN's step from its k-point to the true top, and the gap of 1.4 eV is HSE06's by our DFT code.", "As the Fermi level rises through the gap, the defect's charge goes from +2 to −2. (+2/−2) lies 0.67 eV above the valence-band top and 0.69 eV below the conduction-band bottom. It takes more than one electron at once (negative U), and there the charge +1 lies 0.38 eV higher, 0 lies 0.84 eV higher and −1 lies 0.20 eV higher.", "Counting from the valence-band top, the study from r²SCAN+rVV10's energies, in the same gap, has (+2/−2) unsettled at 0.57 eV. Not all of that study's levels are settled.", "At a charge of −2, its 3 nearest As (at first 3.15 Å away) move about 0.05 Å outwards, and its 3 nearest Se (at first 3.17 Å away) move about 0.1 Å outwards. At a charge of +2, one As atom nearby moves 2.5 Å towards the site, and then has 2 As at 2.51 Å.", "At a charge of 0 or above, the vacancy's holes can bond the anions around it in many ways. So further starting structures brought those anions together, or moved one towards the empty site. The most promising new structures, if any, were also relaxed in r²SCAN+rVV10, and count where it finds them clearly lower. A still lower one isn't ruled out. Much of the conduction-band bottom lies on La, whose 4f levels r²SCAN+rVV10 misplaces, so the defect's levels are less sure than usual.", "The study in r²SCAN has these doubts, which the hybrid hasn't tested. With the Fermi level at the valence-band top, La on Sr's site and a distant vacancy of La together cost 0.8 eV less, so there this vacancy may turn into such a pair."], "on_the_method": {"known_error": "This sort of defect wasn't checked systematically, but donors' levels deeper than 0.1 eV were 0.3 eV from measured ones on average, and anion vacancies' 0.5 eV."}}, "run_times": {"this_property": ["Our DFT code, r²SCAN single point, 2 runs (4 atoms): 5 s (108 k-points) and 9 s (338 k-points) on 4 vCPUs (AMD EPYC).", "Our DFT code, r²SCAN single point with band energies, 3 runs (4 atoms): from 5 s (108 k-points, bands at 8 k-points) to 11 s (108 k-points, bands at 69 k-points) on 4 vCPUs (AMD EPYC), summing to 24 s.", "Our DFT code, HSE06 single point (4 atoms, 108 k-points): 16 s on 16 vCPUs (AMD EPYC).", "Our DFT code, r²SCAN DFPT Γ-point phonons, permittivity and Born charges with their ground state (4 atoms, 196 k-points, further k-points of its own for the field's response): 23 s on 16 vCPUs (AMD EPYC).", "pydefect, finite-size charge corrections, 35 runs: 2 to 4 s each on 4 vCPUs, summing to 88 s.", "Its runs, timed or not, include those on the perfect crystal, and the semilocal search for the defect's structures."]}}